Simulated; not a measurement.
{"material": "amorphous SiO₂/largely crystalline HfO₂ with an oxide layer of 75% La and 25% Ba", "family": "dipole layers between amorphous silica and largely crystalline hafnia", "design": {"dopant": "La", "codopant": "Ba", "share": 25}, "added_cations_1e14_per_cm2": {"Ba": 1.81, "La": 5.44}, "method": "Learned potentials made this structure. NEP89 quenched the two films, and PET-MAD relaxed them, and then, with every mass set to 25 u, melted the middle of the stack at 5000 K, held it at 3200 K for 4.5 ps, cooled it to 1400 K in 9 ps and then to 100 K, and relaxed it. r²SCAN at 500 eV (PAW, Γ point, dipole correction) then relaxed it for up to 12 steps, towards 0.12 eV/Å. Atoms tagged 0 stayed where the potentials put them, and those tagged 2 moved as one body. The undoped stacks' and crystalline oxides' values were calculated beforehand in the DFT code, with the same PAW files. A threshold shift is the vacuum step of a blank, which is the same stack with a layer of HfO₂, less this stack's.", "check_against_measurements": "This method missed its check: for six elements, differences between mean shifts were 0.32 V off, where 0.25 was allowed and predicting no change gives 0.44. That supports a large change's direction, and not its size. The other quantities are unchecked. No measured shift was compared for Ba.", "limits": "There is no silicon channel, gate metal or fixed charge, and the layer was put at the interface by hand. The potentials have no explicit long-range electrostatics. PET-MAD's energies favour large dipoles more than r²SCAN's do, so it probably exaggerates differences between layers. The slab's free faces can set its gap. The melt's height is fixed by an assumed volume for each oxide, which the added thickness mostly repeats.", "note": "This is one small glass. Its step scatters from glass to glass by 0.6 to 1.2 V, depending on the layer, so only the mean of many is a prediction. A state's shares are as the DFT code divides it among the atoms, and another division would give other shares.", "zero_of_the_shifts": "The blank only adds HfO₂ to HfO₂, which should shift nothing, yet its vacuum step lies 0.26 ± 0.05 V from that of the stack with no layer, for an unknown cause. So the zero of these shifts is unsure by about that much, and those from the blank were mostly more negative than the measured ones.", "threshold_shift_of_all_cells_V": {"mean": -0.888, "standard_error": 0.074, "cells": 128, "mean_from_the_stack_with_no_layer": -0.624}, "r2SCAN": {"vacuum_step_hafnia_less_silica_eV": -1.879, "slab_gap_eV": 3.543, "highest_filled_state_shares": {"O": 0.94, "Si": 0.05, "Hf": 0.0, "Ba": 0.0, "La": 0.01}, "lowest_empty_state_shares": {"O": 0.44, "Si": 0.0, "Hf": 0.56, "Ba": 0.0, "La": 0.0}, "threshold_shift_V": 0.881, "largest_force_left_eV_per_angstrom": 0.079, "dopants": {"Ba": {"effective_coordination_number": 5.8, "oxygen_bond_angstrom": 2.807, "share_of_its_oxygens_on_Si": 0.43, "share_of_its_oxygens_on_Hf": 0.71}, "La": {"effective_coordination_number": 5.52, "oxygen_bond_angstrom": 2.445, "share_of_its_oxygens_on_Si": 0.67, "share_of_its_oxygens_on_Hf": 0.5}}, "Si_O_Si_bridges": 38, "oxygens_on_one_Si": 20, "O_O_bonds": 0}, "structure_from_the_learned_potentials": {"cell_angstrom": [10.5, 10.5, 30.0], "elements": "O O Si Si Si Si O Si O O O Si O O O O O O O O Si Si Si Si O O O O O O O Si O O O O O O Si O Si O O O Si Si Si Si O O Si Si Si O O O Si O O O O O O Si Si Si O O O O O O Hf O O O Hf O Hf O O Hf Hf O Hf O O O O Hf O Hf Hf O O O O O O O O O O O O O O O O Hf O O Hf Hf O Hf O O O O Hf Hf Hf O Hf Hf Hf Hf O O O O O O Hf O O O O Hf Hf O O Hf Ba La O O Ba La O O La O O O O La O O La La O", "tags": "0100001111100111010100100100001000100110110110111110111110110001001100001121112222212221222111221122212121111112122221121212122112112221121121211111111111111111111", "positions_angstrom": [[1.488, 1.186, 7.244], [0.981, 3.415, 11.141], [5.208, 3.607, 6.588], [2.001, 6.512, 8.808], [0.108, 1.765, 7.938], [2.524, 10.424, 7.018], [2.496, 1.618, 15.081], [10.467, 6.176, 16.994], [8.288, 3.942, 12.232], [1.681, 0.938, 11.661], [5.19, 7.785, 13.976], [10.142, 4.735, 8.238], [2.964, 9.984, 8.536], [9.281, 8.465, 10.864], [3.889, 1.531, 10.313], [9.813, 7.604, 16.573], [0.076, 7.246, 5.444], [7.297, 6.144, 14.944], [6.92, 10.474, 6.456], [4.376, 9.561, 10.554], [5.449, 0.636, 6.79], [6.545, 5.991, 6.729], [1.921, 4.004, 12.314], [3.738, 6.014, 6.452], [5.057, 3.62, 8.204], [6.793, 3.862, 10.188], [7.717, 6.801, 5.973], [5.443, 2.107, 6.111], [2.614, 6.814, 5.62], [1.752, 9.341, 6.086], [2.372, 7.186, 10.231], [5.653, 4.68, 9.267], [9.348, 0.839, 7.429], [1.266, 7.563, 7.812], [6.709, 8.305, 10.694], [9.539, 5.99, 7.417], [3.376, 6.123, 8.037], [1.736, 7.976, 12.722], [8.195, 4.544, 10.73], [9.103, 8.836, 6.559], [3.195, 1.456, 11.774], [0.178, 1.559, 9.533], [10.342, 3.314, 7.458], [7.349, 1.487, 13.218], [3.974, 1.137, 14.626], [9.23, 7.217, 6.373], [0.464, 1.874, 11.075], [5.738, 6.291, 14.471], [4.751, 5.322, 10.395], [9.225, 4.303, 9.515], [8.547, 0.635, 12.528], [4.172, 0.146, 9.415], [1.613, 6.82, 11.648], [3.253, 3.044, 12.29], [8.084, 6.135, 10.991], [0.16, 6.307, 11.193], [9.267, 7.039, 11.636], [7.96, 9.428, 8.653], [9.757, 1.64, 12.08], [7.951, 0.119, 11.097], [6.523, 4.466, 6.162], [3.907, 4.44, 6.024], [3.986, 0.092, 6.27], [7.925, 9.214, 10.273], [1.427, 7.761, 6.196], [8.323, 10.082, 7.227], [4.538, 10.285, 15.313], [2.436, 5.511, 12.174], [5.176, 6.732, 6.262], [1.083, 5.178, 8.848], [6.45, 5.825, 8.38], [5.37, 0.556, 8.409], [7.512, 1.296, 20.122], [2.834, 3.9, 16.979], [7.481, 4.434, 22.734], [3.751, 3.446, 19.443], [7.856, 8.171, 20.592], [9.294, 0.654, 20.926], [7.482, 8.215, 24.113], [0.486, 6.969, 22.531], [3.982, 4.44, 22.743], [5.732, 5.551, 23.017], [3.98, 8.218, 24.118], [9.146, 5.402, 20.978], [5.732, 0.307, 23.025], [0.482, 4.439, 22.743], [9.231, 1.67, 24.505], [6.129, 2.849, 20.354], [2.231, 1.674, 24.513], [3.981, 2.97, 24.137], [5.732, 1.672, 24.503], [0.289, 6.278, 20.363], [7.266, 4.598, 20.206], [10.404, 1.583, 18.453], [2.232, 9.367, 24.55], [2.232, 4.119, 24.556], [3.496, 8.729, 19.52], [4.518, 0.93, 18.609], [9.228, 4.115, 24.555], [0.484, 9.693, 22.733], [3.974, 1.721, 22.55], [4.935, 6.3, 15.918], [2.23, 6.924, 24.496], [0.718, 5.457, 15.746], [7.48, 1.717, 22.548], [0.943, 6.354, 18.343], [5.652, 0.418, 20.885], [5.636, 5.549, 20.967], [8.733, 3.045, 19.864], [1.538, 3.35, 15.575], [5.534, 8.675, 17.313], [3.97, 6.969, 22.532], [8.87, 3.025, 17.619], [0.484, 8.217, 24.118], [5.734, 9.362, 24.545], [2.232, 0.312, 23.031], [7.482, 9.689, 22.727], [1.088, 3.84, 13.68], [6.891, 4.413, 18.246], [3.98, 9.694, 22.733], [4.194, 8.342, 15.78], [0.481, 2.97, 24.137], [4.112, 1.821, 20.422], [9.233, 6.92, 24.485], [0.263, 2.145, 20.284], [9.232, 5.55, 23.017], [2.231, 5.557, 23.022], [4.174, 6.986, 20.411], [5.772, 8.221, 20.596], [5.735, 4.116, 24.556], [7.43, 9.724, 19.392], [2.29, 6.01, 20.795], [5.73, 6.922, 24.483], [0.483, 1.722, 22.55], [7.482, 2.968, 24.133], [7.574, 6.642, 19.454], [9.112, 10.112, 13.673], [9.23, 9.36, 24.543], [9.258, 5.14, 17.413], [5.275, 9.601, 19.121], [9.233, 0.306, 23.026], [4.036, 6.073, 18.671], [7.48, 6.963, 22.529], [2.534, 4.789, 18.738], [7.238, 0.454, 15.527], [5.884, 3.153, 12.531], [2.143, 1.143, 20.593], [2.285, 8.531, 15.993], [1.183, 9.487, 18.488], [4.835, 7.508, 11.382], [7.394, 1.606, 18.074], [10.26, 2.856, 16.08], [7.083, 6.587, 17.254], [9.364, 7.005, 13.252], [0.872, 4.042, 19.784], [9.902, 8.039, 20.161], [7.698, 3.169, 15.946], [0.265, 8.484, 14.418], [5.065, 2.298, 14.964], [4.06, 0.813, 12.983], [9.002, 4.524, 14.427], [5.32, 2.974, 17.374], [5.451, 5.209, 13.337]]}, "structure_after_r2SCAN": {"cell_angstrom": [10.5, 10.5, 30.0], "elements": "O O Si Si Si Si O Si O O O Si O O O O O O O O Si Si Si Si O O O O O O O Si O O O O O O Si O Si O O O Si Si Si Si O O Si Si Si O O O Si O O O O O O Si Si Si O O O O O O Hf O O O Hf O Hf O O Hf Hf O Hf O O O O Hf O Hf Hf O O O O O O O O O O O O O O O O Hf O O Hf Hf O Hf O O O O Hf Hf Hf O Hf Hf Hf Hf O O O O O O Hf O O O O Hf Hf O O Hf Ba La O O Ba La O O La O O O O La O O La La O", "tags": "0100001111100111010100100100001000100110110110111110111110110001001100001121112222212221222111221122212121111112122221121212122112112221121121211111111111111111111", "positions_angstrom": [[1.488, 1.186, 7.244], [0.926, 3.464, 11.082], [5.208, 3.607, 6.588], [2.001, 6.512, 8.808], [0.108, 1.765, 7.938], [2.524, 10.424, 7.018], [2.403, 1.792, 15.045], [10.401, 6.453, 16.837], [8.245, 4.028, 12.208], [1.619, 0.994, 11.663], [4.995, 7.857, 13.93], [10.142, 4.735, 8.238], [2.964, 9.984, 8.536], [9.291, 8.537, 10.82], [3.84, 1.54, 10.281], [9.666, 7.837, 16.395], [0.076, 7.246, 5.444], [7.226, 6.398, 14.781], [6.92, 10.474, 6.456], [4.392, 9.588, 10.569], [5.449, 0.636, 6.79], [6.545, 5.991, 6.729], [1.873, 4.078, 12.23], [3.738, 6.014, 6.452], [5.057, 3.62, 8.204], [6.808, 3.859, 10.146], [7.717, 6.801, 5.973], [5.443, 2.107, 6.111], [2.614, 6.814, 5.62], [1.752, 9.341, 6.086], [2.383, 7.236, 10.2], [5.653, 4.68, 9.267], [9.348, 0.839, 7.429], [1.266, 7.563, 7.812], [6.726, 8.341, 10.758], [9.539, 5.99, 7.417], [3.376, 6.123, 8.037], [1.722, 8.045, 12.665], [8.186, 4.577, 10.692], [9.103, 8.836, 6.559], [3.136, 1.506, 11.734], [0.15, 1.551, 9.528], [10.342, 3.314, 7.458], [7.242, 1.587, 13.141], [3.868, 1.255, 14.6], [9.23, 7.217, 6.373], [0.409, 1.923, 11.056], [5.634, 6.406, 14.442], [4.769, 5.286, 10.43], [9.233, 4.299, 9.511], [8.457, 0.742, 12.483], [4.172, 0.146, 9.415], [1.595, 6.887, 11.6], [3.19, 3.105, 12.223], [8.088, 6.177, 10.899], [0.151, 6.368, 11.13], [9.251, 7.098, 11.554], [7.96, 9.428, 8.653], [9.69, 1.724, 12.052], [7.916, 0.186, 11.051], [6.523, 4.466, 6.162], [3.907, 4.44, 6.024], [3.986, 0.092, 6.27], [7.911, 9.263, 10.268], [1.427, 7.761, 6.196], [8.323, 10.082, 7.227], [4.382, 10.382, 15.273], [2.42, 5.574, 12.098], [5.176, 6.732, 6.262], [1.083, 5.178, 8.848], [6.45, 5.825, 8.38], [5.37, 0.556, 8.409], [7.398, 1.663, 19.968], [2.756, 4.186, 16.845], [7.361, 4.852, 22.567], [3.627, 3.833, 19.323], [7.74, 8.542, 20.441], [9.18, 1.035, 20.777], [7.362, 8.632, 23.946], [0.366, 7.386, 22.364], [3.861, 4.857, 22.576], [5.612, 5.968, 22.85], [3.86, 8.635, 23.952], [9.024, 5.788, 20.818], [5.612, 0.724, 22.858], [0.362, 4.856, 22.576], [9.111, 2.086, 24.339], [6.013, 3.225, 20.166], [2.11, 2.091, 24.346], [3.861, 3.387, 23.97], [5.612, 2.088, 24.336], [0.176, 6.629, 20.19], [7.152, 4.973, 20.037], [10.323, 1.896, 18.339], [2.112, 9.784, 24.383], [2.111, 4.536, 24.389], [3.39, 9.114, 19.36], [4.407, 1.29, 18.441], [9.108, 4.532, 24.388], [0.364, 10.11, 22.566], [3.854, 2.138, 22.383], [4.938, 6.42, 15.935], [2.11, 7.341, 24.33], [0.658, 5.704, 15.618], [7.36, 2.134, 22.381], [0.848, 6.711, 18.178], [5.539, 0.796, 20.727], [5.52, 5.935, 20.801], [8.625, 3.409, 19.714], [1.459, 3.551, 15.486], [5.483, 8.924, 17.219], [3.849, 7.386, 22.366], [8.756, 3.348, 17.48], [0.363, 8.634, 23.951], [5.614, 9.78, 24.378], [2.112, 0.73, 22.864], [7.362, 10.106, 22.56], [1.032, 3.984, 13.597], [6.84, 4.787, 18.077], [3.86, 10.111, 22.566], [4.079, 8.451, 15.758], [0.361, 3.387, 23.971], [3.998, 2.187, 20.24], [9.113, 7.336, 24.318], [0.156, 2.516, 20.139], [9.111, 5.967, 22.85], [2.111, 5.974, 22.855], [4.053, 7.361, 20.241], [5.658, 8.599, 20.445], [5.614, 4.533, 24.389], [7.325, 10.094, 19.242], [2.174, 6.392, 20.643], [5.61, 7.339, 24.317], [0.363, 2.138, 22.384], [7.361, 3.385, 23.967], [7.441, 7.016, 19.309], [9.002, 10.232, 13.644], [9.11, 9.777, 24.376], [9.21, 5.424, 17.294], [5.174, 9.958, 18.96], [9.113, 0.724, 22.859], [3.872, 6.47, 18.498], [7.36, 7.38, 22.362], [2.423, 5.144, 18.563], [7.114, 0.655, 15.48], [5.792, 3.27, 12.458], [2.031, 1.493, 20.475], [2.175, 8.672, 15.958], [1.075, 9.853, 18.34], [4.818, 7.533, 11.378], [7.291, 1.941, 17.936], [10.17, 3.11, 15.983], [7.151, 6.968, 17.078], [9.339, 7.088, 13.167], [0.742, 4.417, 19.611], [9.776, 8.387, 19.966], [7.594, 3.467, 15.814], [0.212, 8.656, 14.289], [4.985, 2.389, 14.932], [3.981, 0.903, 12.97], [8.951, 4.765, 14.318], [5.232, 3.39, 17.197], [5.313, 5.263, 13.381]]}, "run_times": ["melt and quench of 2 cells with the learned potential PET-MAD, 64 runs (163 atoms): 2,052 to 6,384 s each on 4 vCPUs (AMD EPYC, Intel Xeon).", "r²SCAN relaxation, 128 runs (163 atoms): 150 to 1,364 s each on 16 vCPUs (AMD EPYC, Intel Xeon).", "HSE06 single point, 4 runs (163 atoms): 572 to 714 s each on 16 vCPUs (AMD EPYC)."]}